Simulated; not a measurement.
{"formula": "NaI", "space_group": "Fm-3m", "property": "the optical frequencies, with the atoms that move in each", "method": {"name": "lattice dynamics at Γ, starting from the crystal as relaxed in revPBE+D3", "program": "our DFT code", "run_in": "revPBE+D3", "as_run": ["Our DFT code calculated the vibrations at Γ by perturbation theory in revPBE+D3, for the relaxed crystal."], "in_general": "The harmonic frequencies at the zone centre of the primitive cell are calculated in the ground state's own method and magnetic order, for a metal or an insulator. They leave out the longitudinal shift, anharmonicity and the rest of the zone, so they can't show that a crystal is stable. Against 15 or more crystals' measurements, r²SCAN's and HSE06's highest frequency was typically 2 or 3% off, more if soft. Our DFT code gives the force constants, or VASP the forces on displaced atoms, from which our own scripts take them. The scripts impose the crystal's symmetry and the acoustic sum rule, and find the modes."}, "notes": ["Our DFT code calculated the vibrations at Γ by perturbation theory in revPBE+D3, for the relaxed crystal."], "values": {"lowest_optical_vibration_at_Γ_in_cm⁻¹": 135, "highest_vibration_at_Γ_without_the_longitudinal_shift_in_cm⁻¹": 135}, "structure": {"cell": {"a": 6.339}, "sites": [["Na", "4a", 0, 0, 0], ["I", "4b", 0.5, 0.5, 0.5]], "relaxed_in": "revPBE+D3", "starting_structure": "a measured one from the Crystallography Open Database"}, "notes_on_the_results": {"notes": ["Optical vibrations at Γ in cm⁻¹: 135 (×3). Its kinetic energy is 85% Na and 15% I. In a polar crystal these are the transverse frequencies.", "Each element's frequency in cm⁻¹, if one of its atoms moved in every primitive cell, all in step, with the other atoms held, as a root mean square over sites and directions: Na 125 and I 53. The root mean square of all the frequencies at Γ, with the three acoustic ones as zero, is 96 cm⁻¹."]}, "run_times": {"this_calculation": ["Our DFT code, revPBE+D3 DFPT Γ-point phonons with their ground state (2 atoms, 5×5×5 k-mesh): 5 s on 4 vCPUs (Intel Xeon)."]}}